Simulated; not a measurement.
{"formula": "CrPO4", "space_group": "Pnma", "property": "band gap", "method": {"name": "HSE06, without phonons or spin–orbit coupling", "program": "dft", "known_error": "In our tests on 44 magnetic insulators of 3d metals, HSE06 missed the measured gap, mostly an edge of absorption, by 0.7 eV on average, and was usually too wide."}, "notes": ["The least direct gap is taken within one spin.", "HSE06's band edges were sought on its k-mesh, at points where the ground state's bands lie at or near their edges, and where its own levels pointed to a narrower gap. So a place that symmetry doesn't fix is usually taken from those bands, and is only rough.", "Excitations within a partly filled d shell can absorb light far below this gap.", "Coordinates of k are in the reciprocal axes of the conventional cell.", "The remaining notes are on the crystal's structure and ground state.", "r²SCAN+U can choose the wrong magnetic order, or give one to a crystal that really has none."], "caution": "The crystal's structure or ground state is in some doubt; see the notes after the results.", "values": {"band_gap_eV": 4.04, "gap_type": "indirect, but nearly direct", "valence_top_at": "Γ", "conduction_bottom_at": "near k = (0, 0.2, 0)", "least_direct_gap_eV": 4.06, "least_direct_gap_at": "near k = (0, 0.2, 0)", "sizes_of_the_largest_moments_within_atomic_spheres_μB": {"Cr": 2.42}}, "measured": ["Measured on CrPO4 (Cmcm): ordered moment 2.55 μB (for Cr, 5 K, powder neutron diffraction).", "Measured on CrPO4 (β, CrVO4 type, Cmcm): ordered moment 2.5 μB (for Cr, neutron diffraction)."], "structure": {"cell": {"a": 9.739, "b": 5.619, "c": 4.694}, "sites": [["Cr", "4c", 0.2307, 0.25, 0.0521], ["P", "4c", 0.4127, 0.25, 0.6146], ["O", "4c", 0.0642, 0.25, 0.8202], ["O", "4c", 0.3884, 0.25, 0.2975], ["O", "8d", 0.1646, 0.5388, 0.2685]], "relaxed_in": "r²SCAN+U (U = 1 eV on Cr)", "starting_structure": "a calculated one from the Alexandria database"}, "ground_state": {"method": "r²SCAN+U", "program": "dft", "energy_above_hull_meV_per_atom": 28, "band_gap_eV": 2.5, "magnetic_order": "ferromagnetic", "kind_of_order_is_decided_in_this_method": false}, "notes_on_the_results": {"notes": ["At their nearest, the two edges' k-points lie 0.22 Å⁻¹ apart.", "Both edges belong to the majority spin.", "The remaining notes are on the crystal's structure and ground state.", "The crystal lies 28 meV per atom above another structure of this formula, a measured one (COD 1544344) in space group Imma.", "The magnetic order is undecided, since the lowest states are too close to rank with confidence.", "The gap depends on the order: in r²SCAN+U and on the same k-points, another state, with opposed spins and no net moment, has a gap that is 0.15 eV wider."]}, "run_times": {"this_property": ["HSE06 single point with band energies (24 atoms, 32 k-points, bands at 4 k-points, spin-polarised): 50 s on 16 vCPUs (AMD EPYC)."]}}